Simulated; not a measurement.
{"material": "W(110) on Zr-ended SrZrO₃(010) (orthorhombic perovskite structure)", "family": "metal films on oxides and halides", "design": {"metal": "W(110)", "substrate": "SrZrO3(010):Zr"}, "interface": "W(110) on Zr-ended SrZrO₃(010) (orthorhombic perovskite structure)", "metal_structure": "bcc", "model": "A clean film on a clean face, at 0 K. It is strained to a common cell with at least six of its atoms to a layer, and never to a smaller one or a multiple of that, even where the two lattices match, so it usually meets the face at many different sites. The work of adhesion is the work to part them, or twice the metal's surface energy if that is less. The contact angle follows from it by the Young–Dupré equation.", "method": "r²SCAN+rVV10 with PAW at 450 eV, in the DFT code. The learned potential PET-MAD searched for the face's reconstruction and the film's placing, and DFT relaxed the lowest that it found, with the ceramic's lower half held and the film's outer layers rigid. There is no dipole correction. Each material's crystal and surface energy, and an insulator's band edges, were calculated once beforehand, and aren't among this design's timed runs.", "check_against_measurements": {"summary": "The work of adhesion was compared with published wetting, mostly read at second hand (Harding 1970, Ogino 1973, Li 1992, Gladkikh 2015, and others). Nearly all is of liquid drops, whose works were divided by 0.78, the median ratio of the liquids' measured tensions to the calculated surface energies. On 46 pairs, changes were 0.73 J/m² off, against 0.84 for predicting none, but changes of substrate alone were no better than predicting none, and Fe, Co and Ni on silica came out about 1 J/m² too low. So the least change is supported only for a change of metal. A single contact angle, fitted to all pairs, does better, at 0.60. Pairs that reacted in the laboratory were left out, though some are allowed here, such as Ti on MgO. The angle was not scored, and the height and the barrier are unchecked. Three pairs that were found later, on Y₂O₃ and BaTiO₃, were missed by 0.4 to 0.6 J/m², and leave those figures nearly as they are. Only 16 of the listed crystals were compared, so the rest are unchecked, as are films of Sb, Bi and compounds.", "properties": {"work of adhesion": {"bar": "missed, with an error in a change of 0.73 J/m² where at most 0.45 was allowed, and 73% of signs right where 80% were needed", "least_change_taken_as_resolved": "0.8 J/m²"}}, "failed": {"a work of adhesion's change between two substrates": "an error in a change of 0.68 J/m², against a bar of 0.45 and 0.60 for predicting no change"}}, "known_limit": "The work to part is the strained film's, while the metal's surface energy is the unstrained one. The contact angle, the cap on the work of adhesion and any interface energy therefore mix the two, and may be biased where the strain changes the film's area by over 5%, as it does in this cell. The size of that bias wasn't calculated.", "warnings": ["This face's ending names its highest atoms, or an ionic crystal's highest cation, which needn't make up its whole outer plane."], "work_of_adhesion_J_per_m2": 1.84, "work_to_part_J_per_m2": 1.84, "work_to_part_before_sides_relax_J_per_m2": 3.22, "work_to_part_by_PET_MAD_J_per_m2": 1.24, "given_back_as_sides_relax_J_per_m2": {"film": 0.5, "ceramic": 0.88}, "contact_angle_degrees": 122, "metal_surface_energy_J_per_m2": 3.91, "ceramic_surface_energy_mean_of_both_faces_J_per_m2": 1.45, "first_layer_above_highest_ceramic_atom_angstrom": 2.13, "first_layer_to_nearest_ceramic_atom": {"W–Sr": {"least_angstrom": 4.42, "mean_angstrom": 4.88, "film_atoms": 9, "film_atoms_near_the_least": 3, "near_means_within_angstrom": 0.35}, "W–O": {"least_angstrom": 1.98, "mean_angstrom": 2.73, "film_atoms": 9, "film_atoms_near_the_least": 4, "near_means_within_angstrom": 0.35}, "W–Zr": {"least_angstrom": 2.8, "mean_angstrom": 3.1, "film_atoms": 9, "film_atoms_near_the_least": 6, "near_means_within_angstrom": 0.35}}, "in_the_top_angstrom_of_a_cell_of_the_bare_face": "4 O and 2 Zr", "area_angstrom2": 67.3, "film_principal_strains": [0.0596, -0.0016], "angle_as_laid_between_film_shortest_in_plane_bond_and_face_shortest_repeat_degrees": 26.4, "k_mesh": [3, 3, 1], "electron_barrier_with_HSE06_edges_eV": 1.61, "ceramic_HSE06_gap_on_its_mesh_eV": 5.34, "barrier_range_over_the_middle_atoms_eV": 0.58, "barrier_definition": "The bulk's HSE06 conduction edge, lined up on the electrostatic potential at the slab's middle atoms, less the slab's r²SCAN+rVV10 Fermi level. The range is the span of those atoms' line-ups. That span is between single sites of a thin, relaxed slab, and isn't the mean's error. In 173 test designs the innermost atoms alone moved the mean by at most about 0.25 eV.", "bulk_HSE06_and_r2SCAN_edges_seconds_on_16_CPUs": 61, "crystals": ["SrZrO₃ is indexed in Pnma, with a = 5.824 Å, b = 8.187 Å, c = 5.776 Å, as DFT relaxed it. It started from the Crystallography Open Database's entry 1528398, which PET-MAD relaxed first."], "structure_relaxed_by_PET_MAD": {"cell_angstrom": [[5.776, 5.824, 0.0], [-5.776, 5.824, 0.0], [0.0, 0.0, 26.316]], "elements": ["Sr", "Sr", "Sr", "Sr", "O", "O", "O", "O", "O", "O", "O", "O", "Zr", "Zr", "Zr", "Zr", "O", "O", "O", "O", "Sr", "Sr", "Sr", "Sr", "O", "O", "O", "O", "O", "O", "O", "O", "Zr", "Zr", "Zr", "Zr", "O", "O", "O", "O", "W", "W", "W", "W", "W", "W", "W", "W", "W", "W", "W", "W", "W", "W", "W", "W", "W", "W", "W", "W", "W", "W", "W", "W", "W", "W", "W", "W", "W", "W", "W", "W", "W", "W", "W", "W"], "positions_angstrom": [[-2.788, 6.077, 5.641], [2.988, 6.077, 5.641], [-0.1, 3.165, 5.641], [-0.1, 8.989, 5.641], [-2.477, 8.567, 5.5], [-2.477, 2.742, 5.5], [5.365, 5.655, 5.5], [-0.411, 5.655, 5.5], [1.693, 4.632, 7.201], [-4.083, 4.632, 7.201], [1.195, 1.72, 7.201], [1.195, 7.544, 7.201], [2.882, 2.943, 7.485], [-2.894, 2.943, 7.485], [0.006, 0.031, 7.485], [0.006, 5.855, 7.485], [-1.654, 7.069, 7.846], [4.122, 7.069, 7.846], [-1.234, 9.982, 7.846], [-1.234, 4.157, 7.846], [2.922, 5.587, 9.585], [-2.864, 5.654, 9.556], [-0.048, 8.558, 9.621], [-0.04, 2.706, 9.582], [2.406, 3.002, 9.598], [2.414, 8.935, 9.598], [-5.341, 5.901, 9.595], [0.514, 6.005, 9.656], [-1.346, 10.054, 11.242], [-1.24, 4.264, 11.091], [-1.604, 7.151, 11.082], [4.078, 7.134, 11.104], [-5.85, 5.8, 11.585], [-0.118, 5.804, 11.659], [2.866, 2.81, 11.614], [2.984, 8.764, 11.561], [0.931, 1.81, 11.945], [1.064, 8.021, 12.031], [1.667, 4.563, 12.051], [-3.819, 4.996, 11.978], [2.312, 11.106, 13.911], [0.966, 8.395, 13.985], [5.498, 11.826, 14.477], [0.585, 13.311, 14.024], [-0.94, 10.46, 14.253], [3.644, 13.729, 14.366], [4.321, 9.278, 14.296], [-2.634, 12.531, 14.284], [1.703, 15.876, 14.071], [3.905, 11.476, 16.457], [2.666, 8.948, 16.346], [1.448, 6.361, 16.417], [2.017, 13.451, 16.375], [0.748, 10.85, 16.275], [-0.534, 8.281, 16.43], [0.115, 15.369, 16.416], [-1.145, 12.8, 16.351], [-2.447, 10.217, 16.385], [2.356, 11.185, 18.58], [1.073, 8.596, 18.58], [5.565, 11.832, 18.58], [0.431, 13.126, 18.58], [-0.852, 10.538, 18.58], [3.64, 13.774, 18.58], [4.282, 9.244, 18.58], [-2.778, 12.479, 18.58], [1.715, 15.715, 18.58], [3.961, 11.509, 20.816], [2.677, 8.92, 20.816], [1.394, 6.332, 20.816], [2.036, 13.45, 20.816], [0.752, 10.862, 20.816], [-0.532, 8.273, 20.816], [0.11, 15.392, 20.816], [-1.173, 12.803, 20.816], [-2.457, 10.214, 20.816]]}, "structure_relaxed_by_DFT": {"cell_angstrom": [[5.776, 5.824, 0.0], [-5.776, 5.824, 0.0], [0.0, 0.0, 26.316]], "elements": ["Sr", "Sr", "Sr", "Sr", "O", "O", "O", "O", "O", "O", "O", "O", "Zr", "Zr", "Zr", "Zr", "O", "O", "O", "O", "Sr", "Sr", "Sr", "Sr", "O", "O", "O", "O", "O", "O", "O", "O", "Zr", "Zr", "Zr", "Zr", "O", "O", "O", "O", "W", "W", "W", "W", "W", "W", "W", "W", "W", "W", "W", "W", "W", "W", "W", "W", "W", "W", "W", "W", "W", "W", "W", "W", "W", "W", "W", "W", "W", "W", "W", "W", "W", "W", "W", "W"], "positions_angstrom": [[-2.788, 6.077, 5.641], [2.988, 6.077, 5.641], [-0.1, 3.165, 5.641], [-0.1, 8.989, 5.641], [-2.477, 8.567, 5.5], [-2.477, 2.742, 5.5], [5.365, 5.655, 5.5], [-0.411, 5.655, 5.5], [1.693, 4.632, 7.201], [-4.083, 4.632, 7.201], [1.195, 1.72, 7.201], [1.195, 7.544, 7.201], [2.882, 2.943, 7.485], [-2.894, 2.943, 7.485], [0.006, 0.031, 7.485], [0.006, 5.855, 7.485], [-1.654, 7.069, 7.846], [4.122, 7.069, 7.846], [-1.234, 9.982, 7.846], [-1.234, 4.157, 7.846], [2.914, 5.585, 9.563], [-2.842, 5.641, 9.547], [-0.039, 8.548, 9.598], [-0.038, 2.716, 9.568], [2.39, 3.016, 9.592], [2.399, 8.932, 9.587], [-5.304, 5.903, 9.578], [0.526, 5.998, 9.632], [-1.328, 10.037, 11.253], [-1.229, 4.26, 11.085], [-1.597, 7.152, 11.066], [4.093, 7.125, 11.056], [-5.861, 5.799, 11.543], [-0.086, 5.822, 11.65], [2.89, 2.8, 11.587], [3.009, 8.768, 11.545], [0.937, 1.777, 11.96], [1.113, 7.962, 12.021], [1.664, 4.543, 12.026], [-3.819, 4.98, 11.976], [2.323, 11.08, 13.904], [0.96, 8.411, 13.98], [5.437, 11.825, 14.435], [0.529, 13.273, 14.01], [-0.923, 10.455, 14.234], [3.613, 13.745, 14.333], [4.316, 9.274, 14.26], [-2.676, 12.5, 14.254], [1.671, 15.846, 14.042], [3.889, 11.48, 16.422], [2.645, 8.929, 16.305], [1.424, 6.343, 16.355], [1.989, 13.438, 16.316], [0.735, 10.843, 16.249], [-0.551, 8.268, 16.387], [0.095, 15.366, 16.368], [-1.173, 12.793, 16.315], [-2.485, 10.191, 16.349], [2.337, 11.173, 18.532], [1.054, 8.584, 18.532], [5.546, 11.82, 18.532], [0.412, 13.114, 18.532], [-0.872, 10.525, 18.532], [3.621, 13.761, 18.532], [4.262, 9.231, 18.532], [-2.797, 12.467, 18.532], [1.695, 15.703, 18.532], [3.942, 11.496, 20.768], [2.658, 8.908, 20.768], [1.374, 6.319, 20.768], [2.016, 13.438, 20.768], [0.733, 10.849, 20.768], [-0.551, 8.26, 20.768], [0.091, 15.379, 20.768], [-1.193, 12.79, 20.768], [-2.476, 10.202, 20.768]]}, "run_times": ["search of a film's placings with PET-MAD (76 atoms): 65 s on 16 vCPUs (AMD EPYC).", "r²SCAN+rVV10 relaxation of a slab, 5 runs (36 to 76 atoms): 30 to 282 s each on 16 vCPUs (AMD EPYC, Intel Xeon).", "r²SCAN+rVV10 levels of a slab (76 atoms): 34 s on 16 vCPUs (AMD EPYC)."]}